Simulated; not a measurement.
{"formula": "TlAgBaCl6", "space_group": "P312", "property": "electric field gradients and quadrupole couplings", "method": {"name": "r²SCAN+rVV10", "program": "dft", "known_error": "In our tests on 74 crystals, 83 quadrupole couplings of various elements lay typically 10% from the measured ones, and within 25% four times in five, though small ones can be far off."}, "notes": ["The gradients are for atoms at rest. Vzz is the tensor's principal value of largest size. A coupling is the size of eQVzz/h, for the isotope's tabulated quadrupole moment Q (Stone, IAEA, INDC(NDS)-0833, 2021).", "Spin–orbit coupling is left out, which can move the gradients at and beside Tl. In our tests it moved some heavy elements' by next to nothing, and Bi's in Bi₂Se₃ by over half.", "We haven't compared a gradient at Tl with measurement, so the known error doesn't cover it.", "The remaining notes are on the crystal's structure and ground state.", "r²SCAN+rVV10 puts Cu's and Ag's filled d levels too high, so such a compound's gap is typically 1 to 2 eV too narrow, and can close."], "structure": {"cell": {"a": 6.88, "c": 6.513}, "sites": [["Tl", "1a", 0, 0, 0], ["Ag", "1c", "1/3", "2/3", 0], ["Ba", "1f", "2/3", "1/3", 0.5], ["Cl", "6l", 0.0268, 0.3208, 0.7677]], "relaxed_in": "r²SCAN+rVV10", "starting_structure": "a calculated one from the Alexandria database"}, "values": {"sites": {"Tl": {"Vzz_1e21_V_per_m2": -0.82, "asymmetry": 0.0}, "Ag": {"Vzz_1e21_V_per_m2": 0.75, "asymmetry": 0.0}, "Ba": {"Vzz_1e21_V_per_m2": -0.81, "asymmetry": 0.02, "isotope": "137Ba", "quadrupole_coupling_size_MHz": 4.62, "highest_NQR_line_MHz": 2.31}, "Cl": {"Vzz_1e21_V_per_m2": 12.1, "asymmetry": 0.52, "Vzz_axis": "towards a neighbouring Tl", "isotope": "35Cl", "quadrupole_coupling_size_MHz": 23.9, "highest_NQR_line_MHz": 12.5}}}, "ground_state": {"method": "r²SCAN+rVV10", "program": "dft", "energy_above_hull_meV_per_atom": 51, "magnetic_order": "none"}, "notes_on_the_results": {"notes": ["By Löwdin's projections, Cl's p orbital along the axis of Vzz holds 1.67 electrons, and the two across it 1.89 each on average. These counts move charge from anions to cations, so they compare only between sites with like neighbours, and to about 0.03 electron. In our tests such counts followed large changes of a gradient, but not always those of about 10%.", "The remaining notes are on the crystal's structure and ground state.", "The crystal's relaxation began in space group C2 with 9 atoms in the primitive cell, and ended within 0.03 Å of the higher symmetry of space group P312."]}, "run_times": {"this_property": ["r²SCAN+rVV10 single point with electric field gradients (9 atoms, 144 k-points): 37 s on 4 vCPUs (Intel Xeon).", "r²SCAN+rVV10 single point (9 atoms, 144 k-points): 57 s on 4 vCPUs (Intel Xeon).", "Together these used 6.3 vCPU-minutes."]}}